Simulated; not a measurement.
{"formula": "GdI4", "space_group": "C2/m", "property": "band gap", "method": {"name": "HSE06, without phonons or spin–orbit coupling, but for the values that name the coupling", "program": "dft", "known_error": "In our tests on 150 semiconductors to which it gave 1 to 4 eV, HSE06 missed the measured gap by 0.3 eV on average, and was up to about 1 eV too narrow in ionic ones."}, "notes": ["HSE06's band edges were sought on its k-mesh, at points where the ground state's bands lie at or near their edges, and where its own levels pointed to a narrower gap. So a place that symmetry doesn't fix is usually taken from those bands, and is only rough.", "That is with the moments along c, and is only an estimate, since a magnet's band edges may be other states in the two methods.", "Coordinates of k are in the reciprocal axes of the conventional cell.", "The remaining notes are on the crystal's structure and ground state.", "r²SCAN+rVV10 can choose the wrong magnetic order, or give one to a crystal that really has none."], "caution": "The crystal's structure or ground state is in some doubt; see the notes after the results.", "structure": {"cell": {"a": 7.617, "b": 13.097, "c": 10.395, "beta": 101.83}, "sites": [["Gd", "4g", 0, 0.1684, 0], ["I", "4i", 0.107, 0, 0.8274], ["I", "4i", 0.3309, 0, 0.5174], ["I", "8j", 0.126, 0.327, 0.8248]], "relaxed_in": "r²SCAN+rVV10", "starting_structure": "a calculated one from the Open Quantum Materials Database"}, "values": {"band_gap_eV": 2.34, "gap_type": "direct", "valence_top_at": "near k = (0.49, 0, 0.03)", "conduction_bottom_at": "near k = (0.49, 0, 0.03)", "least_direct_gap_eV": 2.34, "band_gap_with_spin_orbit_eV": 2.17}, "ground_state": {"method": "r²SCAN+rVV10", "program": "dft", "energy_above_hull_meV_per_atom": 71, "band_gap_eV": 1.59, "band_gap_with_spin_orbit_eV": 1.42, "magnetic_order": "antiferromagnetic"}, "notes_on_the_results": {"notes": ["The conduction bands are as low at the zone-boundary point k = (0.5, 0.5, 0), to within 0.01 eV.", "The gap with spin–orbit coupling is HSE06's, less the 0.17 eV that the coupling takes from the gap in r²SCAN+rVV10 on this structure.", "The remaining notes are on the crystal's structure and ground state.", "The crystal's relaxation moved far from the starting structure."]}, "run_times": {"this_property": ["HSE06 single point with band energies (10 atoms, 18 k-points, bands at 7 k-points, spin-polarised): 3.0 min on 16 vCPUs (Intel Xeon)."]}}